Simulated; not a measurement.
{"property": "formation energy and charge levels of a defect in a 2D semiconductor or insulator", "host": "monolayer WSSe (Janus 2H)", "formula": "WSSe", "defect": "an adatom of Se on the Se face", "symbol": "Se_ad", "series": ["Adatoms on the Se face, in monolayer WSSe, with what is put in changing", "Monolayers with Se as an adatom, with the host changing"], "method": "Plane-wave PAW DFT in our DFT code, on a free-standing monolayer that repeats only in its plane, with no symmetry and no vibrations. r²SCAN+rVV10 made 75 rough relaxations in a cell of 48 sites at one k-point, from different sites, remade bonds, random moves and net spins, and from the lowest neutral shapes among 120 relaxations in the learned potential PET-MAD and in another. r²SCAN+rVV10 relaxed the lowest few at each charge in the main cell of 108 sites at Γ, and HSE06, which has no dispersion here, relaxed the lowest few of those, and each charge's shape at the next. r²SCAN+rVV10 also tried HSE06's lowest. rev-vdW-DF2 relaxed only r²SCAN+rVV10's lowest, or failing that HSE06's. Each of these three functionals has its own lattice, which is held. Forces were brought under 0.025 eV/Å. The charges from −2 to +2 were tried. The screened hybrid is a single point on HSE06's structure. It is r²SCAN with a share of exact exchange that follows the sheet's calculated screening, from 7% at short range to 100% at long range. Spin–orbit coupling is only in the values that name it, which are single points with any moment along the normal. Each listed charge's lowest state in the main cell was tested by our DFT code's search for lower electronic states. A charged cell is corrected to a lone defect by our own form of the dielectric-slab correction (after Komsa and others, Phys. Rev. X 4, 031044), with r²SCAN+rVV10's static polarisabilities and the far atoms' potentials.", "lab_check_and_known_error": "This kind missed its lab check for levels, sites and ionisation energies, and passed it for the type of doping. The levels were measured by tunnelling in Mo and W dichalcogenides on substrates, while these sheets are free, and are themselves uncertain by 0.1 to 0.35 eV. With spin–orbit shifts added, HSE06's one-electron levels missed 21 measured depths by 0.30 eV on average (14% of the gap, against a mark of 10%), mostly by being shallower, and ordered 87% of clearly different pairs rightly. Its charge transition levels missed 12 by 0.29 eV (15%), the screened hybrid's by 0.27 (14%), and both ordered only 55% rightly. HSE06 had the measured type of doping in 24 of 26 cases, and the site, shape or spin in 10 of 14, some of them measured on thicker crystals, and two hosts' ionisation energies missed by 3% on average. Before doubtful measurements were set aside those were 25 of 29, 10 of 15 and, for three hosts, 6%. No formation energy was checked against a measurement. In r²SCAN+rVV10, and mostly in Mo and W dichalcogenides, a cell about twice as large moved formation energies and levels by 0.02 eV on average (under 1% of the mean energy or gap), though a shallow carrier's can move by 0.2. In that functional VASP repeated 49 formation energies to 0.02 eV on average (0.7% of their mean size), and 99 levels to under 0.01 eV (0.3% of the gap). In 59 cases from across this kind, a search with three times the starts found an HSE06 state that was over 0.1 eV lower (4% of a typical gap) at 10 of 195 charges, by up to 0.85 eV, though at none in a Mo or W dichalcogenide.", "definitions": "A defect counts as named while its guests stay near their sites and no other atom leaves its own by most of a bond. Other defects of the same atoms, such as swaps, weren't searched in full. Charge transition levels are thermodynamic, between the lowest shapes and spins found at each charge, and include the weakly screened energy of charging a sheet in vacuum. Of the band gaps, only the screened hybrid's and G₀W₀'s have that energy too, so a level just beyond another method's edge (a negative depth) can be inside a free sheet's gap. The screened hybrid's depths can be a few tenths of an eV too large, as its gap is mostly wider than G₀W₀'s and lacks spin–orbit coupling. A substrate or a dielectric would narrow the gap, and make donors and acceptors shallower. A carrier spreads over the cell if its mean weight on the outer half of the atoms is over 60% of that on all. A charge that is only such a carrier isn't counted, and a method that doesn't hold a charge has no value for its levels. A defect that is positive at mid-gap acts as a donor, and one that is negative as an acceptor, while a neutral one may still be a deep trap. There two charges are given where a level lies within 0.1 eV, and a neutral defect's spread carrier counts as given up. The screening length is 2π times the in-plane polarisability. One-electron levels are Kohn–Sham eigenvalues above that method's valence band, aligned by the far atoms with no charge correction. They're among the ten bands on either side of the last filled one, less those that spread over the cell. Without spin or spin–orbit coupling each holds two electrons. HSE06's solid reservoirs have r²SCAN+rVV10's cells, which are scaled to its own minimum unless they hold layers, chains or molecules. In a limit that is rich in one of the host's elements, the monolayer sets the other's, and no further compound is considered. A method in which the monolayer is unstable against its elements has no such limits. Heights count from the bent sheet, and nearest atoms are in Å from the defect's middle, with z along the normal. Moments are Hirshfeld's. A small v is a vacancy.", "notes": ["At the charge +2, r²SCAN+rVV10 didn't hold a further hole at the defect.", "At the charge +1, r²SCAN+rVV10 didn't hold a further hole at the defect.", "In HSE06 the level to the charge -2 lies well inside the conduction band, and isn't listed."], "host_values": {"vacuum": "Energies count from the mean of the two faces' vacuum levels. In HSE06 that of the S face, at positive z, lies 0.74 eV above the Se face's.", "lattice_constants_Å": {"HSE06": [3.222], "r²SCAN+rVV10": [3.234], "rev-vdW-DF2": [3.238]}, "bonds_in_HSE06_Å": {"W–S": [2.41], "W–Se": [2.52]}, "band_gap_eV": {"HSE06": 2.24, "screened hybrid": 2.76, "r²SCAN+rVV10": 1.85, "rev-vdW-DF2": 1.74, "r²SCAN+rVV10 with spin–orbit coupling": 1.58, "G₀W₀ from r²SCAN, on HSE06's structure": 2.54}, "valence_band_from_the_vacuum_eV": {"HSE06": -5.82, "screened hybrid": -6.12, "r²SCAN+rVV10": -5.67, "rev-vdW-DF2": -5.64, "r²SCAN+rVV10 with spin–orbit coupling": -5.43}, "static_screening_length_in_r²SCAN+rVV10_Å": 41.2, "formation_energy_eV_per_formula_unit": {"HSE06": -2.31, "r²SCAN+rVV10": -2.05, "rev-vdW-DF2": -1.95}}, "formation_energy_when_neutral_eV": {"from solid Se (P3_121)": {"HSE06": 1.46, "r²SCAN+rVV10": 1.46, "rev-vdW-DF2": 1.46}}, "energy_released_as_the_free_neutral_atom_joins_the_sheet_eV": {"HSE06": 0.91, "r²SCAN+rVV10": 1.24, "rev-vdW-DF2": 1.36}, "charge_with_the_Fermi_level_at_mid_gap": {"HSE06": "0", "screened hybrid": "0", "r²SCAN+rVV10": "0", "rev-vdW-DF2": "0"}, "charges_stable_within_the_gap": {"HSE06": [0], "screened hybrid": [0, -1]}, "charge_transition_levels": [{"transition": "(0/-1)", "from_the_vacuum_eV": {"HSE06": -3.51, "screened hybrid": -3.59, "r²SCAN+rVV10": -3.63, "rev-vdW-DF2": -3.82, "r²SCAN+rVV10 with spin–orbit coupling": -3.64}, "above_the_valence_band_eV": {"HSE06": 2.31, "screened hybrid": 2.52, "r²SCAN+rVV10": 2.03, "rev-vdW-DF2": 1.82, "r²SCAN+rVV10 with spin–orbit coupling": 1.79}, "below_the_conduction_band_eV": {"HSE06": -0.07, "screened hybrid": 0.24, "r²SCAN+rVV10": -0.18, "rev-vdW-DF2": -0.07, "r²SCAN+rVV10 with spin–orbit coupling": -0.21}}], "agreement_of_the_methods": "HSE06, r²SCAN+rVV10 and rev-vdW-DF2 agree on the sign of the formation energy from the elements, and span 0.00 eV, or 0% of the largest. HSE06, screened hybrid, r²SCAN+rVV10 and rev-vdW-DF2 agree on its charge at mid-gap. From the vacuum, the 4 functionals' (0/-1) levels span 0.31 eV, or 14% of HSE06's gap.", "states": [{"charge": 0, "method": "HSE06", "net_spin_μB": 0, "structure": "One Se lies 2.16 Å beyond the sheet's outer plane of atoms, in line with a site of Se along the normal, with 1 Se at 2.24 Å.", "Bader_charges_e": ["Se -0.26"], "one_electron_levels_in_the_gap_eV": {"HSE06": ["2.23: empty, 45% on Se, 42% on W, 13% on S"], "r²SCAN+rVV10 with spin–orbit coupling": ["1.52 (×2): empty"]}, "nearest_atoms": ["Se 0.00 0.00 -3.76", "Se 0.00 0.00 -1.52", "Se 1.61 2.79 -1.61", "Se 3.23 0.00 -1.61", "Se -1.61 -2.80 -1.61", "Se -1.62 2.79 -1.61", "Se 1.61 -2.80 -1.61", "Se -3.23 0.00 -1.61"]}, {"charge": -1, "method": "HSE06", "net_spin_μB": 1, "structure": "One Se lies 2.41 Å beyond the sheet's outer plane of atoms, leaning from its nearest atom, with 1 Se at 2.54 Å.", "largest_moments_μB": ["Se 0.60", "W 0.16", "Se 0.09"], "Bader_charges_e": ["Se -0.56"], "one_electron_levels_in_the_gap_eV": {"HSE06": ["0.42: up, filled, 91% on Se, 8% on W", "0.50: up, filled, 83% on Se, 14% on W", "1.12: up, filled, 65% on Se, 28% on W, 7% on S", "0.66: down, filled, 91% on Se, 8% on W", "0.80: down, filled, 82% on Se, 14% on W"], "r²SCAN+rVV10 with spin–orbit coupling": ["0.17: filled", "0.34: filled", "0.40: filled", "0.57: filled", "0.96: filled"]}, "charge_correction_eV": 0.96, "nearest_atoms": ["Se 0.00 0.00 -4.03", "Se -0.81 0.46 -1.67", "Se 2.38 0.48 -1.63", "Se 0.77 -2.31 -1.63", "Se 0.77 3.26 -1.62", "Se -2.44 -2.31 -1.62"]}], "run_times": ["r²SCAN+rVV10 single point in our DFT code (48 atoms): 16 s on 4 vCPUs (AMD EPYC).", "r²SCAN+rVV10 rough relaxations of the search, up to eight in turn, in our DFT code, 17 runs (49 atoms): 38 to 4,031 s each on 4 vCPUs (AMD EPYC, Intel Xeon).", "relaxations with a learned potential, and not DFT (49 atoms): 18 s on one shared H100.", "relaxations with the learned potential PET-MAD, and not DFT (49 atoms): 80 s on 16 vCPUs (AMD EPYC).", "r²SCAN+rVV10 single point in our DFT code, 5 runs (108 to 109 atoms): 33 to 96 s each on 16 vCPUs (AMD EPYC, Intel Xeon).", "r²SCAN+rVV10 relaxation in our DFT code, 6 runs (109 atoms): 71 to 266 s each on 16 vCPUs (AMD EPYC, Intel Xeon).", "HSE06 single point in our DFT code (108 atoms): 14 s on one H200.", "HSE06 relaxation in our DFT code, 4 runs (109 atoms): 12 to 28 s each on one H200.", "HSE06 relaxation in our DFT code, 2 runs (109 atoms): 525 to 1,216 s each on 16 vCPUs (AMD EPYC, Intel Xeon).", "HSE06 relaxation in our DFT code, 2 runs (109 atoms): 16 to 48 s each on one H100.", "HSE06 search for a lower electronic state in our DFT code, 2 runs (109 atoms): 32 to 40 s each on one H200.", "r²SCAN+rVV10 search for a lower electronic state in our DFT code, 3 runs (109 atoms): 191 to 408 s each on 16 vCPUs (AMD EPYC, Intel Xeon).", "screened hybrid single point in our DFT code (108 atoms): 34 s on one H200.", "screened hybrid single point with a search for a lower electronic state in our DFT code, 2 runs (109 atoms): 34 to 80 s each on one H200.", "rev-vdW-DF2 single point in our DFT code (108 atoms): 26 s on 16 vCPUs (AMD EPYC).", "rev-vdW-DF2 relaxation with a search for a lower electronic state in our DFT code, 3 runs (109 atoms): 52 to 178 s each on 16 vCPUs (AMD EPYC, Intel Xeon).", "r²SCAN+rVV10 spin–orbit single point in our DFT code (108 atoms): 15 s on one H200.", "r²SCAN+rVV10 spin–orbit single point with a search for a lower electronic state in our DFT code, 2 runs (109 atoms): 16 to 27 s each on one H200.", "HSE06 search for a lower electronic state in our DFT code (109 atoms): 1,069 s on 32 vCPUs (Intel Xeon).", "screened hybrid single point with a search for a lower electronic state in our DFT code (109 atoms): 1,736 s on 32 vCPUs (AMD EPYC 9755).", "r²SCAN+rVV10 spin–orbit single point with a search for a lower electronic state in our DFT code (109 atoms): 633 s on 32 vCPUs (Intel Xeon)."]}